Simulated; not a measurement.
{"material": "amorphous Si₁O₁.₇₁N₀.₁₉ on monolayer WSe₂", "family": "amorphous insulators on monolayer channels", "design": {"channel": "WSe2", "host": "Si", "guest": null, "share": 0.3, "nitrogen": 0.1}, "what": "one periodic stack of amorphous Si₁O₁.₇₁N₀.₁₉ and monolayer WSe₂, with two interfaces", "formula": "W12H8N10O85Se24Si48", "method": "A stack is periodic, with one perfect trigonal prismatic sheet of 12 formula units between the two faces of a film of the insulator. The film was melted and quenched alone by the learned potential PET-MAD, with every mass set to 25 u, and four hydrogens on each face, which extra anions balance (two H₂O in an oxide). Restraints kept it within 21 Å, the anions apart, and each hydrogen on an anion near its face. That potential, with D3's dispersion, laid the sheet on the film and set the stack's height. Then r²SCAN+rVV10 relaxed its atoms for up to about eight steps at Γ, and r²SCAN at one other k-point lined up the sheet and the film's middle by the potentials at their atoms. The insulator's edges are medians over 6 cells of the glass alone, which PET-MAD quenched and r²SCAN relaxed. They are from PBE0 with 1/ε∞ of exact exchange, in one snapshot of PET-MAD's zero-point and 300 K vibrations. The sheet is cut from the 2H crystal, as r²SCAN+rVV10 relaxes that. Its edges are the free sheet's in HSE06, each moved as spin–orbit coupling moves r²SCAN's. The code is our DFT code, but for the crystal, the spin–orbit shifts and the glass's ε∞, which are VASP's.", "check_against_measurements": {"summary": "This method failed its check, against 20 barriers for holes by photoemission on MoS₂ and WS₂ of one or more layers. A change of insulator was 1.31 eV off (root mean square), where 0.5 was allowed and predicting no change gives 1.28. The values were 1.0 eV off, and the worst, one each of TiO₂ and ZnO, 2.5 eV. Three changes of channel on silica were 0.95 eV off, against 0.57. Six conduction edges by internal photoemission were from 0.4 eV too low to 1.4 eV too high. These figures are from before hydrogen was tethered to the anions in the melt. The channel's gap, which the barrier for electrons subtracts, is unchecked, as are the density, the permittivity and the bonds.", "properties": {}}, "caveats": ["The barriers rest on the dipoles of the film's faces, which the potential and the assumed amount of hydrogen set, and the standard errors leave that out. The potential feels no long-range field, and nothing keeps a film unpolarised. So a stack's barriers are for the film's middle, between faces whose own can differ by 2 eV. An insulator that is grown on a sheet may meet it quite differently, and its screening of the sheet's gap isn't included.", "A stack has a gap if r²SCAN gives it over 0.3 eV at its one k-point. The others are averaged in, and the mean is unsound if they are the majority.", "By our own rule, a cell is partly crystallised if its cations' strongest Bragg peak is over half a perfect crystal's. Glassy ones have 0.15 to 0.4 of it, and some lie between.", "The hybrid's gaps of these glasses can miss those of real films by about 2 eV either way. Silica's is 9.9 eV against a measured 8.9 (Afanas'ev and Stesmans, 2000).", "The quick quench leaves defects in some films, such as molecules of water, or silicon with under four anions."], "against_photoemission": "This very pair wasn't compared. In the check's SiO₂ on multilayer WSe₂, the insulator's conduction edge over the channel's valence edge is 0.41 eV below one group's measured value. Nitrogen moves the valence edge, and this design may miss by another amount.", "this_stack": {"electron_barrier_ev": 2.361, "hole_barrier_ev": 4.423, "r2scan_gap_at_one_k_point_ev": 2.113}, "mean_of_all_stacks": {"electron_barrier_ev": 2.07, "hole_barrier_ev": 4.713, "percent_with_a_gap": 100.0}, "partly_crystallised": false, "strongest_bragg_peak_of_the_cations": 0.253, "closest_pair_across_without_hydrogen": {"atoms": "Se–Si", "angstrom": 2.96}, "hydrogens_on_no_anion": 0, "oxygens_with_two_or_more_hydrogens": 1, "silicons_with_under_four_anions": 2, "quench_ps": 13.8, "structure_from_learned_potential": {"lattice_angstrom": [[11.424, 0.0, 0.0], [-5.712, 9.894, 0.0], [0.0, 0.0, 27.383]], "sites_fractional": [["W", 0.1802, 0.641, 0.0679], ["Se", 0.8469, 0.3082, 0.0073], ["Se", 0.8475, 0.3087, 0.1291], ["W", 0.3458, 0.9739, 0.0683], ["Se", 0.0138, 0.6419, 0.0073], ["Se", 0.0143, 0.6423, 0.1289], ["W", 0.1796, 0.141, 0.0678], ["Se", 0.8471, 0.8083, 0.0071], ["Se", 0.8468, 0.8083, 0.1291], ["W", 0.3464, 0.4743, 0.0679], ["Se", 0.0133, 0.1413, 0.0071], ["Se", 0.0133, 0.1412, 0.1288], ["W", 0.5141, 0.8082, 0.0677], ["Se", 0.1799, 0.4743, 0.007], ["Se", 0.1796, 0.4739, 0.1286], ["W", 0.5134, 0.3081, 0.0679], ["Se", 0.1804, 0.9747, 0.0072], ["Se", 0.1798, 0.975, 0.1288], ["W", 0.6811, 0.6421, 0.068], ["Se", 0.347, 0.3079, 0.0071], ["Se", 0.3468, 0.3077, 0.1282], ["W", 0.8467, 0.9746, 0.068], ["Se", 0.5136, 0.6409, 0.0072], ["Se", 0.5135, 0.6412, 0.1284], ["W", 0.6815, 0.1414, 0.0685], ["Se", 0.3467, 0.8079, 0.0072], ["Se", 0.3474, 0.8076, 0.1282], ["W", 0.8478, 0.4751, 0.0681], ["Se", 0.5145, 0.1404, 0.0087], ["Se", 0.5131, 0.1413, 0.1288], ["W", 0.0133, 0.8086, 0.0681], ["Se", 0.6807, 0.4749, 0.0073], ["Se", 0.6811, 0.4748, 0.1281], ["W", 0.013, 0.3077, 0.068], ["Se", 0.6807, 0.9752, 0.0072], ["Se", 0.68, 0.9739, 0.129], ["Si", 0.1324, 0.1668, 0.5946], ["O", 0.5856, 0.5917, 0.5963], ["Si", 0.5223, 0.0228, 0.3209], ["O", 0.6593, 0.9354, 0.4332], ["Si", 0.7846, 0.2658, 0.3592], ["O", 0.7283, 0.6157, 0.3381], ["O", 0.0423, 0.6529, 0.6674], ["O", 0.7511, 0.4039, 0.255], ["O", 0.1069, 0.1618, 0.654], ["O", 0.8352, 0.1123, 0.4922], ["O", 0.7951, 0.1068, 0.7981], ["O", 0.0001, 0.6975, 0.4851], ["O", 0.2782, 0.1555, 0.3414], ["Si", 0.3864, 0.551, 0.8173], ["O", 0.5456, 0.3458, 0.5884], ["Si", 0.9745, 0.9392, 0.3944], ["O", 0.8376, 0.4777, 0.74], ["O", 0.6624, 0.536, 0.7977], ["O", 0.4609, 0.4701, 0.3174], ["Si", 0.7331, 0.6528, 0.3972], ["Si", 0.3867, 0.0287, 0.6401], ["Si", 0.3149, 0.1153, 0.2895], ["N", 0.0324, 0.2184, 0.5685], ["O", 0.3485, 0.4477, 0.2323], ["Si", 0.2617, 0.6451, 0.7434], ["Si", 0.1855, 0.349, 0.4255], ["Si", 0.7508, 0.4123, 0.439], ["N", 0.5513, 0.3525, 0.7226], ["N", 0.7413, 0.0963, 0.6342], ["O", 0.3146, 0.5793, 0.7023], ["O", 0.9249, 0.037, 0.4177], ["O", 0.3987, 0.1407, 0.4206], ["O", 0.6116, 0.671, 0.5042], ["Si", 0.5102, 0.9156, 0.4283], ["Si", 0.6632, 0.8879, 0.2899], ["N", 0.698, 0.5312, 0.4397], ["N", 0.7396, 0.5386, 0.5352], ["Si", 0.4024, 0.2684, 0.6911], ["O", 0.8117, 0.188, 0.4032], ["O", 0.9492, 0.359, 0.5382], ["O", 0.7577, 0.3803, 0.3819], ["O", 0.4424, 0.1755, 0.9003], ["Si", 0.6617, 0.5027, 0.5916], ["O", 0.9712, 0.9467, 0.3347], ["Si", 0.322, 0.4472, 0.7158], ["N", 0.1875, 0.6152, 0.5084], ["O", 0.8831, 0.221, 0.7142], ["Si", 0.5226, 0.4106, 0.7763], ["Si", 0.9281, 0.8828, 0.5908], ["O", 0.4096, 0.1586, 0.5177], ["O", 0.1657, 0.3334, 0.726], ["O", 0.2347, 0.815, 0.2349], ["N", 0.5778, 0.8507, 0.6262], ["O", 0.4153, 0.6683, 0.5538], ["Si", 0.6471, 0.5728, 0.8544], ["Si", 0.0328, 0.3619, 0.5875], ["O", 0.1507, 0.4325, 0.2825], ["O", 0.899, 0.456, 0.4614], ["O", 0.4948, 0.0137, 0.4671], ["O", 0.5165, 0.5975, 0.8538], ["O", 0.97, 0.6314, 0.8153], ["O", 0.594, 0.6644, 0.3903], ["Si", 0.8575, 0.0904, 0.746], ["O", 0.5809, 0.7259, 0.296], ["O", 0.2323, 0.9112, 0.6469], ["O", 0.1829, 0.0184, 0.2578], ["Si", 0.5834, 0.6166, 0.333], ["O", 0.4813, 0.9431, 0.3724], ["O", 0.7583, 0.9762, 0.3366], ["N", 0.6646, 0.8579, 0.5818], ["O", 0.4756, 0.4087, 0.5064], ["O", 0.2707, 0.769, 0.7121], ["O", 0.2673, 0.1736, 0.7252], ["O", 0.0022, 0.1723, 0.297], ["O", 0.3561, 0.6659, 0.7916], ["O", 0.7196, 0.2978, 0.6706], ["O", 0.0755, 0.297, 0.4687], ["O", 0.671, 0.226, 0.762], ["O", 0.8727, 0.7861, 0.4115], ["O", 0.489, 0.0034, 0.6748], ["Si", 0.4526, 0.4146, 0.2614], ["Si", 0.9308, 0.6543, 0.632], ["O", 0.8912, 0.8031, 0.5396], ["O", 0.1386, 0.6164, 0.4225], ["O", 0.1861, 0.4813, 0.5915], ["O", 0.601, 0.5038, 0.2376], ["Si", 0.2605, 0.6282, 0.5654], ["O", 0.6258, 0.4391, 0.8851], ["O", 0.8025, 0.9368, 0.2565], ["Si", 0.1304, 0.1813, 0.713], ["Si", 0.6248, 0.5367, 0.4939], ["Si", 0.203, 0.759, 0.6586], ["O", 0.9561, 0.3624, 0.6361], ["O", 0.2854, 0.2534, 0.5737], ["Si", 0.4254, 0.2885, 0.5473], ["O", 0.668, 0.2305, 0.8547], ["N", 0.4117, 0.4684, 0.7687], ["Si", 0.5702, 0.9992, 0.6249], ["N", 0.7913, 0.8929, 0.608], ["Si", 0.6957, 0.3435, 0.7233], ["O", 0.9156, 0.3361, 0.3238], ["O", 0.2581, 0.2602, 0.4247], ["Si", 0.4847, 0.1491, 0.4689], ["O", 0.7712, 0.5397, 0.6357], ["O", 0.3791, 0.3917, 0.6725], ["Si", 0.0469, 0.5885, 0.4719], ["O", 0.4037, 0.2564, 0.2604], ["O", 0.1285, 0.9938, 0.4115], ["O", 0.1162, 0.3368, 0.3729], ["O", 0.6362, 0.2792, 0.4668], ["Si", 0.7625, 0.5439, 0.2333], ["Si", 0.2624, 0.5254, 0.2415], ["Si", 0.8068, 0.0663, 0.4352], ["Si", 0.0486, 0.32, 0.3202], ["Si", 0.7353, 0.949, 0.6549], ["O", 0.9995, 0.0876, 0.7471], ["O", 0.6547, 0.168, 0.3271], ["Si", 0.7588, 0.229, 0.8085], ["O", 0.256, 0.4554, 0.8511], ["Si", 0.557, 0.2826, 0.8641], ["O", 0.5545, 0.9365, 0.2798], ["O", 0.395, 0.1702, 0.6485], ["Si", 0.9024, 0.6692, 0.5313], ["Si", 0.8252, 0.2446, 0.6631], ["Si", 0.8984, 0.0147, 0.3051], ["O", 0.4069, 0.7634, 0.443], ["O", 0.2939, 0.5048, 0.4376], ["O", 0.4769, 0.2872, 0.8156], ["O", 0.779, 0.7078, 0.873], ["O", 0.1048, 0.5508, 0.7602], ["O", 0.7608, 0.9543, 0.7133], ["Si", 0.2695, 0.628, 0.4529], ["Si", 0.9552, 0.5087, 0.7801], ["Si", 0.2655, 0.1367, 0.3997], ["O", 0.4017, 0.0392, 0.298], ["O", 0.9428, 0.8009, 0.6367], ["O", 0.2593, 0.7241, 0.6095], ["O", 0.4699, 0.027, 0.59], ["Si", 0.5661, 0.6922, 0.5588], ["O", 0.0745, 0.0112, 0.5804], ["O", 0.9795, 0.6448, 0.5769], ["O", 0.9036, 0.3692, 0.8113], ["Si", 0.9702, 0.2385, 0.5135], ["H", 0.1676, 0.9285, 0.2505], ["H", 0.8321, 0.4025, 0.2639], ["H", 0.2308, 0.7283, 0.2319], ["H", 0.3246, 0.8746, 0.2472], ["H", 0.8607, 0.7113, 0.8615], ["H", 0.1683, 0.4224, 0.8365], ["H", 0.0588, 0.683, 0.8293], ["H", 0.4715, 0.1417, 0.9273]]}, "structure_after_r2scan": {"lattice_angstrom": [[11.424, 0.0, 0.0], [-5.712, 9.894, 0.0], [0.0, 0.0, 27.383]], "sites_fractional": [["W", 0.1986, 0.6187, 0.0709], ["Se", 0.8645, 0.2848, 0.0096], ["Se", 0.8646, 0.2838, 0.1322], ["W", 0.3641, 0.9505, 0.0707], ["Se", 0.0316, 0.6182, 0.01], ["Se", 0.032, 0.6183, 0.1322], ["W", 0.198, 0.119, 0.0704], ["Se", 0.8651, 0.7847, 0.0097], ["Se", 0.8651, 0.7863, 0.1321], ["W", 0.3659, 0.4516, 0.0708], ["Se", 0.0312, 0.118, 0.0093], ["Se", 0.0313, 0.1177, 0.1318], ["W", 0.5316, 0.7847, 0.0704], ["Se", 0.1984, 0.4515, 0.01], ["Se", 0.197, 0.4502, 0.131], ["W", 0.5303, 0.2842, 0.0705], ["Se", 0.1976, 0.9513, 0.0098], ["Se", 0.1982, 0.9529, 0.1315], ["W", 0.6988, 0.6192, 0.0709], ["Se", 0.3649, 0.2856, 0.0094], ["Se", 0.3644, 0.2841, 0.1318], ["W", 0.8651, 0.9516, 0.0705], ["Se", 0.5321, 0.6179, 0.0095], ["Se", 0.5321, 0.6193, 0.1318], ["W", 0.6984, 0.1182, 0.0709], ["Se", 0.3644, 0.7842, 0.0095], ["Se", 0.3662, 0.7855, 0.1317], ["W", 0.8658, 0.4511, 0.071], ["Se", 0.5314, 0.1173, 0.0104], ["Se", 0.5308, 0.1176, 0.1318], ["W", 0.0311, 0.7849, 0.0711], ["Se", 0.6989, 0.4517, 0.0101], ["Se", 0.6985, 0.4512, 0.131], ["W", 0.0301, 0.2834, 0.0705], ["Se", 0.6984, 0.9518, 0.0096], ["Se", 0.6981, 0.9512, 0.1316], ["Si", 0.1282, 0.173, 0.5936], ["O", 0.5817, 0.5984, 0.5951], ["Si", 0.5163, 0.0236, 0.3198], ["O", 0.6577, 0.9404, 0.4322], ["Si", 0.7787, 0.2705, 0.3576], ["O", 0.7294, 0.6254, 0.338], ["O", 0.0387, 0.6601, 0.6666], ["O", 0.7516, 0.4051, 0.2553], ["O", 0.1029, 0.1692, 0.6529], ["O", 0.8329, 0.1194, 0.4909], ["O", 0.7918, 0.1135, 0.7974], ["O", 0.9952, 0.7035, 0.4841], ["O", 0.2734, 0.1596, 0.3403], ["Si", 0.3786, 0.5553, 0.8175], ["O", 0.5421, 0.3526, 0.5875], ["Si", 0.9711, 0.9465, 0.3936], ["O", 0.8331, 0.4835, 0.7396], ["O", 0.6579, 0.5451, 0.7995], ["O", 0.4626, 0.474, 0.3173], ["Si", 0.7299, 0.6613, 0.3968], ["Si", 0.3838, 0.0357, 0.6404], ["Si", 0.3126, 0.118, 0.2889], ["N", 0.0301, 0.2268, 0.5672], ["O", 0.3453, 0.4413, 0.2331], ["Si", 0.2579, 0.6508, 0.7425], ["Si", 0.1815, 0.3564, 0.4238], ["Si", 0.7473, 0.4192, 0.4371], ["N", 0.5472, 0.3592, 0.7241], ["N", 0.7355, 0.1012, 0.6335], ["O", 0.3132, 0.5864, 0.7018], ["O", 0.9239, 0.0478, 0.4156], ["O", 0.3949, 0.1476, 0.4199], ["O", 0.6073, 0.6769, 0.5032], ["Si", 0.5085, 0.9207, 0.4275], ["Si", 0.6606, 0.8923, 0.2884], ["N", 0.6943, 0.5379, 0.4387], ["N", 0.7355, 0.5446, 0.5344], ["Si", 0.3996, 0.2751, 0.6919], ["O", 0.8053, 0.1942, 0.4024], ["O", 0.9446, 0.3656, 0.5369], ["O", 0.754, 0.3869, 0.38], ["O", 0.4483, 0.1858, 0.9038], ["Si", 0.6581, 0.5096, 0.5908], ["O", 0.9667, 0.9494, 0.334], ["Si", 0.3198, 0.454, 0.7156], ["N", 0.1832, 0.6216, 0.5076], ["O", 0.8779, 0.2268, 0.713], ["Si", 0.5195, 0.418, 0.7779], ["Si", 0.9237, 0.8893, 0.5898], ["O", 0.4078, 0.1648, 0.5168], ["O", 0.1625, 0.3408, 0.7247], ["O", 0.2056, 0.8081, 0.2347], ["N", 0.5708, 0.8539, 0.6254], ["O", 0.4097, 0.6721, 0.5527], ["Si", 0.6403, 0.5801, 0.8563], ["Si", 0.0269, 0.3683, 0.5865], ["O", 0.1454, 0.4356, 0.2796], ["O", 0.8957, 0.4628, 0.4595], ["O", 0.4948, 0.0218, 0.4656], ["O", 0.5071, 0.6003, 0.8542], ["O", 0.9667, 0.6366, 0.8147], ["O", 0.59, 0.6705, 0.389], ["Si", 0.853, 0.097, 0.7451], ["O", 0.5796, 0.7301, 0.2943], ["O", 0.229, 0.9189, 0.6468], ["O", 0.1808, 0.0286, 0.256], ["Si", 0.5829, 0.6224, 0.3318], ["O", 0.4771, 0.9435, 0.3715], ["O", 0.7549, 0.9802, 0.3354], ["N", 0.6588, 0.8653, 0.58], ["O", 0.4715, 0.4146, 0.5055], ["O", 0.2675, 0.7752, 0.7113], ["O", 0.2622, 0.1797, 0.7248], ["O", 0.0, 0.176, 0.2967], ["O", 0.3501, 0.6706, 0.7912], ["O", 0.7126, 0.3029, 0.6706], ["O", 0.0721, 0.3052, 0.4673], ["O", 0.6668, 0.2318, 0.7622], ["O", 0.8677, 0.7952, 0.4123], ["O", 0.485, 0.0077, 0.6746], ["Si", 0.455, 0.4161, 0.2616], ["Si", 0.9273, 0.6614, 0.6312], ["O", 0.8873, 0.8096, 0.5386], ["O", 0.1363, 0.6243, 0.4218], ["O", 0.1795, 0.4889, 0.5912], ["O", 0.6031, 0.507, 0.2379], ["Si", 0.2559, 0.6349, 0.5647], ["O", 0.6252, 0.4482, 0.8865], ["O", 0.8002, 0.9414, 0.2553], ["Si", 0.1262, 0.1883, 0.712], ["Si", 0.6207, 0.5428, 0.4929], ["Si", 0.1996, 0.7662, 0.6579], ["O", 0.9484, 0.3678, 0.6348], ["O", 0.2819, 0.2579, 0.573], ["Si", 0.4222, 0.2943, 0.5464], ["O", 0.6679, 0.2393, 0.855], ["N", 0.4063, 0.4732, 0.7691], ["Si", 0.565, 0.0034, 0.6243], ["N", 0.786, 0.8974, 0.6072], ["Si", 0.691, 0.3491, 0.7236], ["O", 0.9098, 0.3375, 0.3221], ["O", 0.2537, 0.267, 0.4229], ["Si", 0.4824, 0.1558, 0.4677], ["O", 0.7674, 0.5473, 0.6348], ["O", 0.3775, 0.3986, 0.6725], ["Si", 0.0432, 0.5954, 0.4709], ["O", 0.4115, 0.2594, 0.2616], ["O", 0.1247, 0.0004, 0.4112], ["O", 0.1128, 0.3461, 0.3713], ["O", 0.6332, 0.2866, 0.4654], ["Si", 0.7637, 0.5454, 0.2335], ["Si", 0.2638, 0.5253, 0.2394], ["Si", 0.8039, 0.0736, 0.4338], ["Si", 0.0451, 0.3251, 0.3182], ["Si", 0.7297, 0.953, 0.6539], ["O", 0.9949, 0.0942, 0.7457], ["O", 0.6468, 0.1705, 0.3266], ["Si", 0.7561, 0.2359, 0.8085], ["O", 0.2482, 0.4604, 0.8511], ["Si", 0.5578, 0.2917, 0.866], ["O", 0.5508, 0.9395, 0.2787], ["O", 0.3953, 0.1785, 0.6492], ["Si", 0.8982, 0.6754, 0.5304], ["Si", 0.8183, 0.25, 0.6623], ["Si", 0.8954, 0.0184, 0.3039], ["O", 0.4048, 0.7699, 0.4439], ["O", 0.2906, 0.5119, 0.4364], ["O", 0.4759, 0.2958, 0.8177], ["O", 0.7627, 0.718, 0.8778], ["O", 0.1003, 0.5563, 0.758], ["O", 0.7561, 0.9609, 0.7122], ["Si", 0.2663, 0.6346, 0.4524], ["Si", 0.9523, 0.5154, 0.7794], ["Si", 0.2617, 0.1429, 0.3986], ["O", 0.3919, 0.0353, 0.2986], ["O", 0.9413, 0.8088, 0.6356], ["O", 0.256, 0.7326, 0.6084], ["O", 0.4656, 0.034, 0.5898], ["Si", 0.5614, 0.6986, 0.5579], ["O", 0.0705, 0.0176, 0.5792], ["O", 0.9755, 0.6511, 0.5761], ["O", 0.901, 0.376, 0.8102], ["Si", 0.9674, 0.2461, 0.5122], ["H", 0.1646, 0.939, 0.2472], ["H", 0.8353, 0.4061, 0.2614], ["H", 0.1667, 0.7171, 0.2222], ["H", 0.299, 0.8356, 0.2408], ["H", 0.8471, 0.7197, 0.8823], ["H", 0.1592, 0.4279, 0.8379], ["H", 0.0557, 0.7143, 0.8177], ["H", 0.4757, 0.1369, 0.9253]]}, "definitions": "The barrier for holes is the channel's valence edge less the insulator's, and that for electrons is the insulator's conduction edge less the channel's. By our own rule, the glass's valence edge passes over one filled level for every 20 anions, which in oxides usually puts it 0.2 to 0.7 eV under the highest, and with nitrogen can put it further. Its conduction edge passes over up to as many empty levels that are spread over fewer than ten atoms.", "run_times": ["r²SCAN and HSE06 on the channel in our DFT code, 2 runs (3 to 12 atoms): 24 to 45 s each on 16 vCPUs (AMD EPYC, Intel Xeon).", "melt, quench and vibrations of the glass with PET-MAD, 6 runs (119 atoms): 1,652 to 2,579 s each on 4 vCPUs (AMD EPYC).", "r²SCAN relaxation of the glass in our DFT code, 6 runs (119 atoms): 101 to 241 s each on 16 vCPUs (AMD EPYC, Intel Xeon).", "levels of the glass in our DFT code, once with HSE06 and twice with dielectric-dependent PBE0, 6 runs (119 atoms): 208 to 285 s each on 16 vCPUs (AMD EPYC).", "melt and quench of the film with PET-MAD, 16 runs (151 atoms): 2,203 to 2,420 s each on 4 vCPUs (AMD EPYC).", "relaxation of the sheet on the film with PET-MAD and D3, 16 runs (187 atoms): 458 to 989 s each on 4 vCPUs (AMD EPYC).", "r²SCAN+rVV10 relaxation of the stack in our DFT code, 16 runs (187 atoms): 73 to 184 s each on 16 vCPUs (AMD EPYC, Intel Xeon)."]}